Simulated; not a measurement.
{"material": "amorphous Zr₇₂Ta₂₈ oxide", "family": "amorphous high-κ oxides", "design": {"base": "Zr", "second": "Ta", "second_percent": 28, "third": null, "third_percent": 0, "fourth": null, "fourth_percent": 0, "nitrogen": 0}, "nominal_atomic_percent": {"O": 68.15, "Ta": 8.92, "Zr": 22.93}, "method": "One cell of this glass, which learned potentials quenched from the melt and DFT then relaxed. One cell's values scatter about the glass's. Springs kept the hot anions from pairing. So fast a quench leaves more disorder than a real glass has, and the composition may really crystallise or unmix. VASP then calculated the cells in r²SCAN+rVV10 at one k-point, without spin. A cell counts as relaxed if no force is over 0.15 eV/Å. A learned potential proposes how the ions follow a strain or a field, and directions in which it slides are pinned. That can leave one cell's modulus a fifth too high. The moduli are Voigt's averages, an upper bound. Neighbours are counted within 1.32 times the cation's usual distance to its three nearest anions, and their means are over the cations. The mean bond length averages each kind of bond's median. The formation energy is from the elements' crystals and molecules, whose runs had their own cutoff and k-meshes, with no correction. The electrons' responses are plain r²SCAN's. The spectrum is of independent electrons on a finer mesh, with the empty bands raised by HSE06's shift. Tauc's line is fitted where α is 30,000 to 200,000 per cm, and no gap is given where it ends well below the cells' lowest transitions. The index is at 633 nm, from ε∞ in a finite field, with that spectrum's dispersion.", "check_against_measurements": {"summary": "Against measurements on dense films and bulk glasses of oxides and oxynitrides, this method's mean error, and its root-mean-square error in a change, were: density 1% low and 5% (45 cases); Young's modulus 18% low and 21% (29 cases); index 1% high and 3% (34 cases); dielectric constant κ 3% low and 37% (76 cases); Tauc gap 13% low and 23% (31 cases, and 1 with no value). Over amorphous materials of all sorts, they were 1% high and 2% for 50 bond lengths, and 1% high and 13% for 53 coordination numbers. No formation energy or thermal conductivity was compared.", "properties": {"density": {"bar": "met", "least_change_taken_as_resolved": "12%"}, "Young's modulus": {"bar": "missed, with an error in a change of 21% (23% among films), against a bar of 11% and 64% for predicting no change", "least_change_taken_as_resolved": "26%"}, "refractive index": {"bar": "missed, with an error in a change of 4.1% among films, against a bar of 3.5% and 19% for predicting no change", "least_change_taken_as_resolved": "7%"}, "dielectric constant κ": {"bar": "missed, with an error in a change of 37% (45% among films), against a bar of 15% and 90% for predicting no change", "least_change_taken_as_resolved": "57%"}, "Tauc gap": {"bar": "missed, with an error in a change of 23%, against a bar of 9% and 39% for predicting no change", "least_change_taken_as_resolved": "26%"}, "mean bond length": {"bar": "missed, with an error in a change of 2.7% among films, against a bar of 2% and 22% for predicting no change", "least_change_taken_as_resolved": "4%"}, "mean coordination number": {"bar": "missed, with an error in a change of 13% (15% among films), against a bar of 10% and 69% for predicting no change", "least_change_taken_as_resolved": "17%"}}}, "known_limit": "In the comparison with measurements, five of nine films with much La or Zr had a calculated κ of 1.6 to 1.8 times the measured one, though two of LaLuO₃ had a third too little. So a rise in κ that comes from adding either may not be real.", "atoms_in_the_cell": {"O": 66, "Ta": 8, "Zr": 23}, "density_g_per_cm3": 6.412, "youngs_modulus_gpa": 143.513, "mean_coordination": 6.548, "mean_bond_length_angstrom": 2.115, "formation_energy_ev_per_atom": -3.49, "bulk_modulus_gpa": 142.615, "shear_modulus_gpa": 53.86, "failures": [], "structure_from_the_learned_potential": {"cubic_cell_side_angstrom": 10.663, "positions_angstrom": {"O": [[5.998, 7.75, 8.609], [0.226, 7.448, 10.183], [4.336, 1.909, 9.596], [6.954, 3.021, 4.679], [1.606, 8.748, 1.183], [9.578, 2.372, 4.321], [9.244, 8.462, 1.524], [4.893, 1.55, 4.014], [9.14, 9.357, 4.36], [5.548, 10.553, 8.608], [10.261, 0.589, 2.567], [2.908, 0.408, 2.382], [10.151, 0.515, 6.413], [8.731, 7.194, 8.76], [0.067, 7.214, 3.605], [9.751, 5.63, 1.095], [1.616, 0.107, 8.606], [1.697, 5.579, 1.199], [0.076, 8.886, 8.336], [3.482, 7.118, 2.81], [6.883, 0.276, 6.062], [4.751, 5.061, 3.994], [4.55, 5.773, 8.998], [2.595, 2.826, 2.783], [9.095, 5.765, 6.634], [5.61, 6.223, 6.264], [1.454, 2.512, 5.177], [3.277, 10.539, 0.006], [4.589, 3.786, 6.815], [1.955, 4.26, 9.226], [7.287, 7.065, 0.478], [2.661, 2.41, 7.711], [1.211, 5.212, 6.637], [7.28, 1.993, 9.164], [1.932, 5.0, 3.762], [5.086, 5.704, 1.043], [1.302, 10.473, 4.509], [7.033, 3.875, 2.029], [7.655, 5.466, 4.647], [7.259, 4.135, 6.912], [3.617, 3.636, 0.562], [0.02, 7.564, 6.081], [5.446, 8.598, 1.298], [7.756, 7.934, 6.434], [3.622, 7.889, 10.499], [0.008, 3.237, 1.981], [5.219, 1.517, 1.313], [7.865, 1.329, 1.239], [8.51, 10.088, 8.418], [7.363, 4.916, 9.396], [3.866, 0.494, 6.002], [9.166, 3.366, 0.02], [5.312, 8.844, 5.987], [6.8, 10.601, 3.332], [1.372, 2.119, 0.298], [10.328, 2.013, 8.813], [2.054, 7.091, 8.34], [10.303, 4.76, 8.873], [10.183, 10.465, 10.351], [3.208, 7.184, 5.644], [4.398, 9.327, 3.706], [3.425, 9.141, 8.134], [10.198, 4.837, 4.463], [6.878, 7.698, 3.632], [9.629, 3.19, 6.811], [7.343, 9.732, 0.102]], "Ta": [[0.701, 3.496, 3.687], [3.136, 1.687, 0.877], [5.493, 10.537, 4.883], [10.366, 0.144, 8.22], [8.675, 3.921, 5.319], [5.718, 4.388, 5.517], [5.365, 7.106, 10.544], [10.16, 0.23, 4.445]], "Zr": [[8.886, 7.24, 4.95], [3.583, 0.54, 8.115], [0.321, 7.24, 1.626], [4.904, 7.361, 4.336], [9.035, 8.691, 10.089], [7.884, 5.044, 0.718], [2.803, 1.22, 4.3], [8.569, 3.351, 8.639], [0.95, 3.436, 7.528], [3.434, 4.984, 2.172], [0.512, 4.279, 0.117], [6.844, 9.485, 7.451], [3.495, 9.118, 1.769], [6.299, 0.802, 10.316], [10.658, 6.701, 7.978], [7.32, 6.204, 7.654], [3.959, 7.325, 7.585], [7.351, 8.967, 2.142], [3.84, 3.799, 8.952], [1.862, 8.816, 9.626], [1.396, 6.508, 5.052], [9.89, 1.45, 0.85], [6.615, 2.054, 2.7]]}}, "structure_relaxed_by_dft": {"cubic_cell_side_angstrom": 10.602, "positions_angstrom": {"O": [[5.981, 7.711, 8.566], [0.224, 7.341, 10.107], [4.371, 1.944, 9.558], [6.896, 2.969, 4.691], [1.612, 8.718, 1.13], [9.494, 2.327, 4.27], [9.244, 8.433, 1.529], [4.836, 1.587, 4.03], [9.027, 9.296, 4.216], [5.517, 10.484, 8.583], [10.278, 0.595, 2.524], [2.883, 0.408, 2.359], [10.055, 0.463, 6.353], [8.677, 7.115, 8.672], [0.063, 7.179, 3.582], [9.689, 5.606, 1.116], [1.594, 0.084, 8.572], [1.705, 5.565, 1.178], [0.077, 8.799, 8.272], [3.459, 7.104, 2.77], [6.841, 0.316, 6.075], [4.703, 5.041, 3.947], [4.553, 5.754, 8.953], [2.554, 2.801, 2.759], [9.022, 5.681, 6.561], [5.546, 6.198, 6.228], [1.41, 2.473, 5.144], [3.332, 10.527, 10.58], [4.522, 3.804, 6.796], [1.934, 4.267, 9.154], [7.333, 7.076, 0.419], [2.643, 2.38, 7.689], [1.18, 5.164, 6.561], [7.289, 1.909, 9.132], [1.905, 4.987, 3.732], [5.169, 5.68, 1.046], [1.281, 10.354, 4.494], [7.034, 3.855, 2.075], [7.496, 5.409, 4.667], [7.183, 4.081, 6.895], [3.607, 3.662, 0.559], [10.589, 7.525, 6.036], [5.463, 8.553, 1.337], [7.712, 7.883, 6.37], [3.636, 7.862, 10.45], [0.009, 3.222, 1.942], [5.188, 1.548, 1.341], [7.837, 1.27, 1.288], [8.459, 9.987, 8.39], [7.292, 4.879, 9.34], [3.823, 0.487, 6.001], [9.084, 3.359, 0.024], [5.285, 8.799, 5.968], [6.754, 10.58, 3.382], [1.379, 2.127, 0.26], [10.265, 1.985, 8.772], [2.05, 7.015, 8.28], [10.215, 4.706, 8.801], [10.121, 10.371, 10.287], [3.2, 7.165, 5.593], [4.372, 9.303, 3.699], [3.41, 9.085, 8.09], [10.066, 4.814, 4.371], [6.867, 7.654, 3.599], [9.556, 3.126, 6.756], [7.308, 9.667, 0.125]], "Ta": [[0.694, 3.483, 3.642], [3.129, 1.722, 0.887], [5.441, 10.507, 4.906], [10.288, 0.117, 8.176], [8.605, 3.872, 5.288], [5.661, 4.361, 5.47], [5.392, 7.115, 10.494], [10.085, 0.218, 4.387]], "Zr": [[8.802, 7.163, 4.879], [3.559, 0.543, 8.136], [0.346, 7.209, 1.614], [4.891, 7.34, 4.302], [8.96, 8.578, 10.039], [7.819, 5.029, 0.728], [2.765, 1.178, 4.291], [8.49, 3.321, 8.575], [0.936, 3.397, 7.475], [3.441, 5.005, 2.149], [0.506, 4.283, 0.1], [6.808, 9.419, 7.416], [3.502, 9.091, 1.734], [6.242, 0.78, 10.292], [10.593, 6.638, 7.919], [7.26, 6.145, 7.594], [3.942, 7.282, 7.535], [7.4, 9.003, 2.183], [3.832, 3.81, 8.9], [1.842, 8.743, 9.55], [1.391, 6.502, 5.021], [9.834, 1.444, 0.803], [6.585, 2.047, 2.729]]}}, "run_times": ["melt and quench on the learned potential PET-MAD-S 1.6 (with VASP's single points, to correct its pressure), 6 runs (97 to 104 atoms): 5,310 to 10,799 s each on 4 vCPUs (AMD EPYC).", "r²SCAN+rVV10 relaxation in VASP, 6 runs (97 to 104 atoms): 208 to 1,345 s each on 16 vCPUs (AMD EPYC, Intel Xeon).", "r²SCAN response to a field in VASP, 4 runs (97 to 104 atoms): 1,460 to 1,926 s each on 16 vCPUs (AMD EPYC).", "r²SCAN+rVV10 force constants in VASP, 4 runs (97 to 104 atoms): 426 to 750 s each on 16 vCPUs (AMD EPYC, Intel Xeon).", "r²SCAN+rVV10 elastic constants in VASP, 6 runs (97 to 104 atoms): 705 to 1,353 s each on 16 vCPUs (AMD EPYC).", "HSE06 levels in VASP, 4 runs (97 to 104 atoms): 166 to 321 s each on 16 vCPUs (AMD EPYC, Intel Xeon).", "r²SCAN optical spectrum in VASP, 4 runs (97 to 104 atoms): 562 to 1,155 s each on 16 vCPUs (AMD EPYC, Intel Xeon)."]}